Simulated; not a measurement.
{"formula": "Nb2WO7F", "space_group": "Cmmm", "property": "orbital make-up of the electronic states", "method": {"name": "r²SCAN+U (U = 3 eV on W), with Löwdin's projections of the states", "program": "our DFT code", "known_error": "In our tests on eleven compounds of Cr to Ni, VASP's U, which acts on other orbitals than our DFT code's, gave the d states 1 to 9 points more of the valence edge, in one made the lowest empty state another band's, and moved the d states' centre up by up to 0.4 eV and the anion's p down by up to 0.6 in the five where those were compared, while another choice of orbitals often changes a share by 10 to 60% of itself."}, "notes": ["Our DFT code projects the states on free atoms' orbitals, made orthogonal by Löwdin's method, and our own script averages over energy, so counts and shares are approximate.", "A shell's centre is the mean energy of the middle 80% of its filled states, over all its element's atoms, and its marks are the means around their 10% and 90% points. Its count includes its share of the bonds, so a formally empty shell has one too.", "What a shell has below the lowest energy that is counted, as in the 2s bands of N, O and F, is left out, so its count can be short.", "Energies are from the Fermi level, and states are counted down to −12 eV. A shell may have gaps between its marks, so its centre is a mean and needn't be a level. Weight in a distant band can pull a mark far out, and the centre too.", "The U lowers the filled states of the shell that it acts on and raises the empty ones, so these figures depend on its size.", "Densities of states are of both spins, and are converged to about 5%, except beside narrow peaks and in dips. Those at the Fermi level are averaged over about 0.1 eV, so beside a steep edge they take in its tail.", "The rest of the states lies in shells that aren't named, such as most elements' outer s, or in no orbital, as between the atoms. Most metals' empty p shells aren't projected on, so their neighbours' counts and shares take in part of that weight.", "These states are calculated without spin–orbit coupling, which would split W 5d.", "The remaining notes are on the crystal's structure and ground state.", "The magnetic orders were compared without spin–orbit coupling, which is strong on W, and can change which is lowest.", "r²SCAN+U can choose the wrong magnetic order, or give one to a crystal that really has none.", "A U can give moments to a compound with one d electron that really has none, as it does the metal SrVO₃, and VO₂, whose ions really pair."], "caution": "The crystal's structure or ground state is in some doubt; see the notes after the results.", "values": {"filled_shells": {"Nb 4d": {"electrons_per_atom": 2.5, "centre_eV": -6.58, "lower_mark_eV": -8.8, "upper_mark_eV": -3.2}, "W 5d": {"electrons_per_atom": 3.1, "centre_eV": -6.52, "lower_mark_eV": -8.9, "upper_mark_eV": -1.4}, "O 2p": {"electrons_per_atom": 4.8, "centre_eV": -5.43, "lower_mark_eV": -8.2, "upper_mark_eV": -3.5}, "F 2p": {"electrons_per_atom": 5.5, "centre_eV": -7.08, "lower_mark_eV": -8.9, "upper_mark_eV": -4.9}}, "states_at_the_fermi_level_per_eV_per_atom": 0.16, "mean_states_per_eV_per_atom_in_ranges_from_the_fermi_level": {"−1.5 to 0 eV": 0.059, "−0.3 to 0 eV": 0.11, "0 to 0.3 eV": 0.2, "0 to 1.5 eV": 0.38}, "shares_at_the_fermi_level_percent": {"Nb 4d": 63, "W 5d": 23, "O 2p": 13, "F 2p": 1, "the rest": 1}, "states_at_the_fermi_level_per_eV_per_atom_of_its_element": {"Nb 4d": 0.57, "W 5d": 0.41, "O 2p": 0.033, "F 2p": 0.009}}, "structure": {"cell": {"a": 6.473, "b": 10.583, "c": 3.828}, "sites": [["Nb", "4i", 0, 0.3032, 0], ["W", "2a", 0, 0, 0], ["O", "2d", 0, 0, 0.5], ["O", "4j", 0, 0.3091, 0.5], ["O", "8p", 0.1908, 0.1429, 0], ["F", "2b", 0.5, 0, 0]], "relaxed_in": "r²SCAN+U (U = 3 eV on W)", "starting_structure": "a calculated one, made by putting other elements into a structure from the Materials Project or the Crystallography Open Database and relaxing it with the learned potential PET-OMat"}, "ground_state": {"method": "r²SCAN+U", "program": "our DFT code", "energy_above_hull_meV_per_atom": 30, "magnetic_order": "antiferromagnetic"}, "notes_on_the_results": {"notes": ["Within 1.5 eV of the Fermi level the density of states, per eV and atom and averaged over about 0.1 eV, is highest (0.61) at +0.55 eV. Within 1.5 eV of the Fermi level it is lowest (0.018) at the lower end of that range.", "The remaining notes are on the crystal's structure and ground state.", "The electrons with a U may settle in several states, and this is the lowest that a search found in this cell.", "The ground state's Fermi level lies about 1.7 eV above a gap of about 1.0 eV, with 2 electrons between them for every 22 atoms.", "The crystal comes out as a metal with its U, which suits insulators: a U favours moments, and an order of charges or orbitals that would open a gap can be missed.", "Spin–orbit coupling takes the ground state's largest spin moment from 0.32 to 0.20 μB."]}, "run_times": {"this_property": ["Our DFT code, r²SCAN+U single point with density of states (22 atoms, 216 k-points, 1,122-point k-mesh for the density of states, spin-polarised): 3.8 min on 16 vCPUs (Intel Xeon)."]}}